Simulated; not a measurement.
{"formula": "SiS2", "space_group": "P2_1/c", "property": "point defect", "of": {"defect": "interstitial Si"}, "method": {"name": "r²SCAN+rVV10 supercell at one k-point, searched from several starting structures in PBEsol, corrected for its size, and set against HSE06's band edges", "program": "VASP 6.6.1, with our DFT code for the band edges and the permittivity, and pydefect 0.10.1 for the correction", "known_error": "This sort of defect wasn't checked systematically, but donors' levels deeper than 0.1 eV were 0.4 eV from measured ones on average, and anion vacancies' 0.6 eV; formation energies were 0.5 eV off for Schottky and Frenkel pairs, nearly all in halides, and a like calculation of neutral oxygen vacancies was 0.8 eV off."}, "notes": ["Charges from +4 to −2 were calculated, in a supercell of 48 atoms whose images lie 10.8 Å apart. There, at one mean-value k-point, away from Γ, VASP relaxed 30 defect structures with PBEsol, and then, with r²SCAN+rVV10, the best at each charge that the defect held. A relaxation stops, often at its first step in the second functional, once it is predicted to gain under 4 meV more in the first or 8 meV in the second, and that gain is counted. One that runs out of steps may have up to 50 meV left. The size correction (after Kumagai and Oba) uses a static permittivity of 4.1 to 6.7 by axis.", "Each charge's spin was chosen in PBEsol, at a k-point that splits degenerate levels, so a higher one may be the true one. Only its likeliest places were calculated, so a lower one may have been missed. Only the nearest neighbours are listed, so longer bonds may be left out.", "The remaining notes are on the crystal's structure and ground state.", "The gap in r²SCAN+rVV10 is typically 20 to 30% too narrow, by our tests."], "caution": "Some of these results are doubtful; see the notes after them.", "values": {"stable_charges": null, "transition_levels": null, "formation_energy_with_fermi_level_at_valence_band_top_eV": null, "formation_energy_with_fermi_level_in_mid_gap_eV": null}, "structure": {"cell": {"a": 6.192, "b": 7.814, "c": 5.843, "beta": 103.78}, "sites": [["Si", "4e", 0.1223, 0.1352, 0.1171], ["S", "4e", 0.2286, 0.6065, 0.5115], ["S", "4e", 0.2521, 0.1412, 0.4903]], "relaxed_in": "r²SCAN+rVV10", "starting_structure": "a calculated one from the Materials Project"}, "ground_state": {"method": "r²SCAN+rVV10", "program": "our DFT code", "energy_above_hull_meV_per_atom": 0, "magnetic_order": "none"}, "notes_on_the_results": {"notes": ["The band edges are HSE06's, by our DFT code, 4.1 eV apart. Aligned by the mean electrostatic potential, HSE06's valence-band top lies 0.45 eV below r²SCAN+rVV10's, and its conduction-band bottom 0.25 eV above r²SCAN+rVV10's, whose gap is 3.38 eV with the supercell's settings. Unless it is said below, a deep level stays put while those edges move, so its depth changes by that edge's shift.", "The defect's levels aren't settled, since at a charge of +4 the whole cell rearranged. Started from the same rearrangement, the perfect supercell gains nothing that matters in PBEsol, so the rearrangement is the defect's own, and reaches too far for this cell.", "The study goes on without counting those runs of the defect, so none of the numbers below is settled. As the Fermi level rises through the gap, the defect's charge goes from +2 to +1, then 0, then −1, then −2. (+2/+1) lies 1.17 eV above the valence-band top and 2.91 eV below the conduction-band bottom. (+1/0) lies 1.87 eV above the valence-band top and 2.21 eV below the conduction-band bottom. (0/−1) lies 3.23 eV above the valence-band top and 0.85 eV below the conduction-band bottom. (−1/−2) lies 3.55 eV above the valence-band top and 0.54 eV below the conduction-band bottom.", "At a charge of +2, it has 5 S at 2.41 to 2.90 Å. At a charge of +1, with one unpaired electron and 48% of the atoms' spin on one Si, it has 2 S at 2.11 to 2.38 Å and 1 Si at 2.34 Å, and one S atom has moved 1.0 Å away from it. At a charge of 0, it has 2 S at 2.16 to 2.63 Å and 1 Si at 2.39 Å, and one S atom has moved 1.1 Å away from it. At a charge of −1, with one unpaired electron and 55% of the atoms' spin on one Si, it has 1 S at 2.14 Å and 2 Si at 2.25 to 2.36 Å, and 2 S atoms have moved 0.8 Å away from it. At a charge of −2, it has 1 S at 2.18 Å and 2 Si at 2.24 to 2.35 Å, and 2 S atoms have moved 0.8 Å away from it.", "Formation energy, not settled: 2.56 eV with the Fermi level in mid-gap (−0.48 eV at the valence-band top and 1.18 eV at the conduction-band bottom), under the conditions of growth that favour the defect most, with a chemical potential, counted from the element at 0 K, of 0.00 eV for Si, in equilibrium with elemental Si. Under the conditions that favour it least, it costs 2.26 eV more. Where the energy is below zero, the defect would form until it had moved the Fermi level.", "At a charge of +1 the defect can capture an electron from the conduction-band bottom, which frees 2.21 eV. Its luminescence isn't settled, since its levels aren't, so these numbers are only for information. The atoms then move, by 3.6 amu^½ Å in mass-weighted distance, and give 0.52 eV to phonons, so the emission peaks at 1.69 eV. Of that relaxation, 0.09 eV is the correction for the cell's size, mostly for the ions' polarisation beyond it. The motion and its forces are only those within the cell. By the forces that set off that motion, the phonons' mean energy is 35 meV, and so the Huang–Rhys factor is 15. That makes the band 0.32 eV wide at half its height in the cold, and 0.41 eV at 300 K. The two states' parabolas cross 1.4 eV up, which is the classical barrier to capture without light. Any error in HSE06's gap passes into these energies.", "At a charge of +4 and −2 at least one starting structure didn't settle, or rearranged the whole cell, and is left out.", "These further numbers aren't settled. Another state at a charge of +4 isn't counted, since the whole cell rearranged. If it is counted, then by r²SCAN+rVV10's own states, at +4, +3, +2, +1, 0, −1 and −2, (+4/+2) lies 0.13 eV above the valence-band top."]}, "run_times": {"this_property": ["Our DFT code, r²SCAN single point, 2 runs (12 atoms): 7 s (36 k-points) and 8 s (150 k-points) on 4 vCPUs.", "Our DFT code, r²SCAN single point with band energies, 3 runs (12 atoms): from 8 s (36 k-points, bands at 20 k-points) to 20 s (36 k-points, bands at 109 k-points) on 4 vCPUs (Intel Xeon), summing to 38 s.", "Our DFT code, HSE06 single point with band energies (12 atoms, 20 k-points, bands at 5 k-points): 48 s on 16 vCPUs (AMD EPYC).", "Our DFT code, r²SCAN DFPT Γ-point phonons, permittivity and Born charges with their ground state (12 atoms, 36 k-points, further k-points of its own for the field's response): 50 s on 4 vCPUs (Intel Xeon 6975P-C).", "pydefect, finite-size charge corrections, 32 runs: 2 to 3 s each on 4 vCPUs, summing to 67 s.", "Its runs, timed or not, include those on the perfect crystal, and any on an element, but not those behind its hull of competing phases."]}}